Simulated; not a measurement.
{"material": "amorphous C₆₀H₂₆N₇Si₇ at 2.591 g/cm³", "family": "covalent amorphous films", "design": {"base": "C", "second": "H", "second_percent": 26, "third": "Si", "third_percent": 7, "fourth": "N", "fourth_percent": 7, "packing": 92}, "nominal_atomic_percent": {"C": 60.0, "H": 26.0, "N": 7.0, "Si": 7.0}, "method": "One cell of this glass, which learned potentials quenched from the melt and DFT then relaxed. One cell's values scatter about the glass's. Springs hindered gas molecules from forming while it was hot, and where there is Si they also hinder any O from bonding to C or H. The density is an input. So fast a quench leaves far more dangling bonds than a real film has, and the composition may really crystallise or unmix. VASP then calculated the cells in r²SCAN+rVV10 at one k-point, without spin. A cell counts as relaxed if no force is over 0.15 eV/Å. A learned potential proposes how the ions follow a strain or a field, and directions in which it slides are pinned. That can leave one cell's modulus a fifth too high. The moduli are Voigt's averages, an upper bound. Neighbours are counted within 0.4 Å of the sum of their covalent radii but not across four-membered rings, and their means are over the atoms other than hydrogen. The mean bond length averages each kind of bond's median, and leaves out bonds to hydrogen. The formation energy is from the elements' crystals and molecules, whose runs had their own cutoff and k-meshes, with no correction. The electrons' responses are plain r²SCAN's. The spectrum is of independent electrons on a finer mesh, with the empty bands raised by HSE06's shift. The index is at 633 nm, from ε∞ in a finite field, with that spectrum's dispersion. A defect's absorption can pull a cell's index below √ε∞.", "check_against_measurements": {"summary": "Against measurements on deposited films, at their measured densities, this method's mean error, and its root-mean-square error in a change, were: Young's modulus 15% high and 31% (9 cases, and 4 with no value); index 31% high and 76% (10 cases, and 7 with no value); dielectric constant κ 4% low and 23% (13 cases, and 1 with no value). Over amorphous materials of all sorts, they were 1% high and 2% for 50 bond lengths, and 1% high and 13% for 53 coordination numbers. The index did no better than predicting no change. No formation energy or thermal conductivity was compared.", "properties": {"Young's modulus": {"bar": "missed, with an error in a change of 31%, against a bar of 22% and 143% for predicting no change", "least_change_taken_as_resolved": "37%"}, "dielectric constant κ": {"bar": "missed, with an error in a change of 23%, against a bar of 15% and 40% for predicting no change", "least_change_taken_as_resolved": "27%"}, "mean bond length": {"bar": "missed, with an error in a change of 2.7% among films, against a bar of 2% and 22% for predicting no change", "least_change_taken_as_resolved": "4%"}, "mean coordination number": {"bar": "missed, with an error in a change of 13% (15% among films), against a bar of 10% and 69% for predicting no change", "least_change_taken_as_resolved": "17%"}}, "failed": {"refractive index": "an error in a change of 76%, against a bar of 3.5% and 18% for predicting no change"}}, "atoms_in_the_cell": {"C": 73, "H": 32, "N": 8, "Si": 9}, "density_g_per_cm3": 2.591, "youngs_modulus_gpa": 303.39, "mean_coordination": 3.522, "mean_bond_length_angstrom": 1.555, "formation_energy_ev_per_atom": 0.205, "pressure_gpa": 17.218, "bulk_modulus_gpa": 209.621, "shear_modulus_gpa": 120.51, "hse06_gap_between_levels_at_gamma_ev": 0.304, "failures": ["It gave no response to a field. Its gap in r²SCAN is under 0.25 eV, which is too narrow for a finite field."], "structure_from_the_learned_potential": {"cubic_cell_side_angstrom": 9.346, "positions_angstrom": {"C": [[5.982, 2.333, 2.519], [1.023, 1.786, 7.535], [7.48, 8.745, 8.883], [2.858, 2.049, 9.061], [4.464, 7.691, 2.214], [6.941, 2.907, 8.521], [5.859, 8.076, 1.959], [4.096, 2.845, 5.307], [0.728, 6.251, 8.622], [5.094, 1.744, 5.442], [6.185, 8.685, 6.377], [5.23, 3.425, 3.084], [1.886, 1.476, 3.492], [5.857, 8.298, 4.94], [5.894, 1.745, 6.652], [0.151, 1.849, 0.924], [4.561, 7.442, 4.77], [3.627, 8.831, 2.612], [6.242, 7.592, 7.191], [6.961, 7.607, 8.37], [3.894, 3.028, 3.788], [2.264, 6.187, 8.627], [1.059, 0.632, 1.193], [4.118, 0.746, 2.756], [3.502, 4.397, 0.252], [6.658, 6.94, 1.946], [2.927, 4.86, 8.358], [3.834, 3.012, 0.417], [6.309, 0.027, 1.991], [5.978, 6.035, 2.943], [7.126, 0.587, 8.333], [8.227, 8.541, 0.755], [4.647, 6.669, 3.38], [3.996, 6.887, 0.94], [0.565, 7.439, 7.758], [7.351, 4.105, 2.4], [1.539, 4.455, 6.328], [7.396, 4.109, 9.01], [4.593, 6.45, 5.859], [1.243, 0.308, 2.786], [2.867, 0.349, 7.217], [5.839, 5.277, 7.593], [7.243, 6.516, 9.155], [1.337, 0.355, 7.416], [2.375, 0.952, 0.626], [5.51, 6.444, 6.883], [0.751, 3.157, 1.378], [1.653, 6.833, 5.401], [6.077, 2.89, 7.385], [3.369, 9.339, 0.153], [7.762, 0.245, 1.797], [2.607, 6.569, 0.695], [0.438, 7.216, 6.287], [6.49, 0.568, 7.041], [7.974, 1.672, 1.171], [3.71, 5.351, 5.818], [3.55, 5.426, 1.193], [0.47, 8.693, 0.491], [3.238, 1.74, 3.291], [7.879, 6.965, 1.08], [2.331, 5.605, 5.801], [7.323, 1.719, 9.108], [3.612, 0.904, 8.351], [4.404, 4.095, 6.03], [0.751, 8.642, 8.346], [5.453, 1.036, 2.392], [2.143, 3.916, 7.566], [6.825, 5.288, 8.634], [2.255, 8.54, 2.898], [1.945, 2.667, 8.075], [5.434, 4.086, 6.976], [6.039, 4.559, 2.879], [7.227, 2.682, 2.061]], "H": [[1.784, 3.039, 1.67], [0.207, 5.366, 8.281], [7.889, 9.271, 5.461], [3.237, 8.685, 7.018], [6.63, 5.244, 5.675], [0.927, 0.085, 6.442], [2.664, 6.905, 7.909], [4.646, 1.111, 8.134], [3.034, 0.962, 6.352], [4.317, 9.21, 0.662], [3.86, 2.778, 1.468], [2.482, 0.106, 5.106], [5.803, 1.803, 4.615], [0.19, 1.864, 9.182], [9.332, 8.086, 5.847], [2.012, 7.734, 2.224], [4.582, 0.799, 5.326], [3.121, 2.492, 5.663], [0.732, 3.909, 0.591], [7.227, 3.169, 5.83], [2.182, 6.218, 3.107], [9.029, 6.437, 6.193], [2.958, 8.384, 9.227], [8.257, 4.122, 0.294], [9.017, 3.17, 7.154], [5.868, 9.142, 4.267], [0.256, 3.564, 2.237], [4.645, 7.05, 0.082], [3.819, 5.167, 7.806], [0.501, 4.776, 6.472], [7.909, 4.816, 1.807], [4.852, 2.784, 0.074]], "N": [[1.066, 2.251, 4.31], [2.88, 4.009, 3.625], [9.289, 2.235, 6.883], [7.433, 5.615, 5.192], [8.496, 0.42, 4.824], [8.574, 7.509, 3.711], [0.292, 4.866, 3.902], [7.793, 3.045, 5.0]], "Si": [[2.756, 8.112, 4.679], [3.39, 5.419, 2.962], [0.631, 6.827, 1.081], [8.831, 9.154, 3.299], [0.61, 6.491, 3.52], [8.99, 1.923, 5.23], [1.488, 3.884, 4.561], [7.073, 6.987, 4.272], [8.039, 4.421, 4.138]]}}, "structure_relaxed_by_dft": {"cubic_cell_side_angstrom": 9.346, "positions_angstrom": {"C": [[5.995, 2.34, 2.523], [1.02, 1.753, 7.541], [7.444, 8.743, 8.909], [2.857, 2.038, 9.036], [4.467, 7.686, 2.212], [6.977, 2.911, 8.506], [5.872, 8.079, 1.96], [4.098, 2.853, 5.312], [0.711, 6.25, 8.634], [5.09, 1.743, 5.452], [6.179, 8.682, 6.392], [5.236, 3.418, 3.087], [1.898, 1.48, 3.486], [5.832, 8.308, 4.96], [5.93, 1.747, 6.637], [0.17, 1.86, 0.917], [4.532, 7.46, 4.79], [3.627, 8.84, 2.576], [6.22, 7.592, 7.209], [6.925, 7.606, 8.402], [3.9, 3.024, 3.793], [2.242, 6.168, 8.631], [1.081, 0.628, 1.177], [4.112, 0.752, 2.735], [3.513, 4.376, 0.249], [6.67, 6.951, 1.973], [2.91, 4.847, 8.359], [3.844, 2.99, 0.416], [6.317, 0.034, 1.986], [5.983, 6.049, 2.987], [7.12, 0.585, 8.345], [8.224, 8.546, 0.77], [4.633, 6.7, 3.394], [3.993, 6.869, 0.945], [0.547, 7.442, 7.766], [7.337, 4.12, 2.389], [1.48, 4.48, 6.338], [7.461, 4.11, 8.987], [4.578, 6.441, 5.872], [1.274, 0.309, 2.772], [2.859, 0.338, 7.183], [5.859, 5.273, 7.602], [7.243, 6.511, 9.175], [1.343, 0.329, 7.416], [2.387, 0.918, 0.579], [5.51, 6.431, 6.893], [0.784, 3.173, 1.353], [1.609, 6.839, 5.405], [6.116, 2.892, 7.367], [3.473, 0.012, 0.1], [7.768, 0.26, 1.796], [2.592, 6.533, 0.716], [0.412, 7.233, 6.305], [6.51, 0.564, 7.038], [7.99, 1.679, 1.177], [3.688, 5.35, 5.839], [3.55, 5.409, 1.212], [0.46, 8.699, 0.503], [3.242, 1.74, 3.299], [7.884, 6.99, 1.098], [2.287, 5.604, 5.801], [7.316, 1.72, 9.115], [3.631, 0.924, 8.286], [4.433, 4.112, 6.012], [0.748, 8.636, 8.354], [5.462, 1.04, 2.381], [2.058, 3.924, 7.59], [6.859, 5.284, 8.636], [2.267, 8.539, 2.906], [1.937, 2.664, 8.08], [5.463, 4.09, 6.961], [6.033, 4.572, 2.888], [7.241, 2.698, 2.06]], "H": [[1.801, 3.044, 1.703], [0.18, 5.358, 8.312], [7.83, 9.315, 5.428], [3.249, 8.675, 6.983], [6.701, 5.211, 5.743], [0.915, 0.047, 6.45], [2.658, 6.901, 7.934], [4.636, 1.199, 8.025], [2.999, 0.937, 6.299], [4.418, 9.311, 0.62], [3.879, 2.745, 1.467], [2.356, 0.089, 5.136], [5.779, 1.778, 4.605], [0.198, 1.877, 9.174], [9.317, 8.118, 5.87], [1.993, 7.693, 2.293], [4.563, 0.799, 5.37], [3.113, 2.508, 5.668], [0.82, 3.9, 0.539], [7.231, 3.145, 5.829], [2.144, 6.202, 3.108], [8.988, 6.466, 6.201], [3.14, 8.378, 9.157], [8.299, 4.109, 0.302], [9.005, 3.143, 7.217], [5.851, 9.149, 4.281], [0.249, 3.628, 2.169], [4.63, 7.012, 0.074], [3.79, 5.128, 7.782], [0.438, 4.79, 6.44], [7.888, 4.846, 1.805], [4.857, 2.764, 0.044]], "N": [[1.051, 2.257, 4.29], [2.9, 4.021, 3.644], [9.293, 2.216, 6.906], [7.47, 5.612, 5.22], [8.535, 0.394, 4.842], [8.553, 7.5, 3.705], [0.281, 4.85, 3.849], [7.811, 3.028, 5.006]], "Si": [[2.714, 8.119, 4.702], [3.379, 5.441, 2.977], [0.639, 6.849, 1.096], [8.839, 9.15, 3.295], [0.597, 6.497, 3.573], [9.005, 1.908, 5.236], [1.481, 3.894, 4.551], [7.051, 6.981, 4.313], [8.027, 4.41, 4.139]]}}, "run_times": ["melt and quenches on learned NEPs in LAMMPS, and an anneal on PET-MAD-S 1.6, 6 runs (120 to 123 atoms): 4,158 to 10,846 s each on 4 vCPUs (AMD EPYC, Intel Xeon).", "r²SCAN+rVV10 relaxation in VASP, 5 runs (120 to 123 atoms): 336 to 578 s each on 16 vCPUs (AMD EPYC, Intel Xeon).", "r²SCAN response to a field in VASP (120 atoms): 1,168 s on 16 vCPUs (AMD EPYC).", "r²SCAN+rVV10 force constants in VASP (120 atoms): 591 s on 16 vCPUs (AMD EPYC).", "r²SCAN+rVV10 elastic constants in VASP, 5 runs (120 to 123 atoms): 512 to 1,004 s each on 16 vCPUs (AMD EPYC, Intel Xeon).", "HSE06 levels in VASP, 3 runs (120 to 122 atoms): 72 to 552 s each on 16 vCPUs (AMD EPYC, Intel Xeon).", "r²SCAN optical spectrum in VASP, 3 runs (120 to 122 atoms): 423 to 512 s each on 16 vCPUs (AMD EPYC, Intel Xeon).", "r²SCAN response to a field in VASP, with no result, 2 runs: 38 to 60 s each on 16 vCPUs (AMD EPYC, Intel Xeon)."]}